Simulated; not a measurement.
{"material": "amorphous Ta₈₆Bi₁₄ oxide", "family": "optical oxide films and glasses", "design": {"base": "Ta", "second": "Bi", "second_percent": 14, "third": null, "third_percent": 0, "fourth": null, "fourth_percent": 0}, "nominal_atomic_percent": {"Bi": 4.17, "O": 70.24, "Ta": 25.6}, "method": "One cell of this glass, which learned potentials quenched from the melt and DFT then relaxed. One cell's values scatter about the glass's. Springs kept the hot anions from pairing. So fast a quench leaves more disorder than a real glass has, and the composition may really crystallise or unmix. VASP then calculated the cells in r²SCAN+rVV10 at one k-point, without spin. A cell counts as relaxed if no force is over 0.15 eV/Å. A learned potential proposes how the ions follow a strain or a field, and directions in which it slides are pinned. That can leave one cell's modulus a fifth too high. The moduli are Voigt's averages, an upper bound. Neighbours are counted within 1.32 times the cation's usual distance to its three nearest anions, and their means are over the cations. The mean bond length averages each kind of bond's median. The formation energy is from the elements' crystals and molecules, whose runs had their own cutoff and k-meshes, with no correction. The electrons' responses are plain r²SCAN's. The spectrum is of independent electrons on a finer mesh, with the empty bands raised by HSE06's shift. Tauc's line is fitted where α is 30,000 to 200,000 per cm, and no gap is given where it ends well below the cells' lowest transitions. The index is at 633 nm, from ε∞ in a finite field, with that spectrum's dispersion.", "check_against_measurements": {"summary": "Against measurements on dense films and bulk glasses of oxides and oxynitrides, this method's mean error, and its root-mean-square error in a change, were: density 1% low and 5% (45 cases); Young's modulus 18% low and 21% (29 cases); index 1% high and 3% (34 cases); dielectric constant κ 3% low and 37% (76 cases); Tauc gap 13% low and 23% (31 cases, and 1 with no value). Over amorphous materials of all sorts, they were 1% high and 2% for 50 bond lengths, and 1% high and 13% for 53 coordination numbers. No formation energy or thermal conductivity was compared.", "properties": {"density": {"bar": "met", "least_change_taken_as_resolved": "12%"}, "Young's modulus": {"bar": "missed, with an error in a change of 21% (23% among films), against a bar of 11% and 64% for predicting no change", "least_change_taken_as_resolved": "26%"}, "refractive index": {"bar": "missed, with an error in a change of 4.1% among films, against a bar of 3.5% and 19% for predicting no change", "least_change_taken_as_resolved": "7%"}, "dielectric constant κ": {"bar": "missed, with an error in a change of 37% (45% among films), against a bar of 15% and 90% for predicting no change", "least_change_taken_as_resolved": "57%"}, "Tauc gap": {"bar": "missed, with an error in a change of 23%, against a bar of 9% and 39% for predicting no change", "least_change_taken_as_resolved": "26%"}, "mean bond length": {"bar": "missed, with an error in a change of 2.7% among films, against a bar of 2% and 22% for predicting no change", "least_change_taken_as_resolved": "4%"}, "mean coordination number": {"bar": "missed, with an error in a change of 13% (15% among films), against a bar of 10% and 69% for predicting no change", "least_change_taken_as_resolved": "17%"}}}, "atoms_in_the_cell": {"Bi": 4, "O": 71, "Ta": 26}, "density_g_per_cm3": 7.657, "youngs_modulus_gpa": 95.032, "mean_coordination": 5.733, "mean_bond_length_angstrom": 2.016, "formation_energy_ev_per_atom": -2.87, "static_dielectric_constant": 16.712, "refractive_index": 2.119, "tauc_gap_ev": 4.606, "bulk_modulus_gpa": 69.691, "shear_modulus_gpa": 37.334, "electronic_dielectric_constant": 4.3, "hse06_gap_between_levels_at_gamma_ev": 4.796, "failures": [], "structure_from_the_learned_potential": {"cubic_cell_side_angstrom": 11.361, "positions_angstrom": {"Bi": [[2.87, 1.143, 0.289], [11.01, 6.817, 9.189], [10.092, 3.747, 6.039], [4.731, 6.706, 10.558]], "O": [[3.005, 8.522, 10.494], [7.547, 10.184, 6.217], [9.779, 8.893, 9.151], [4.755, 8.564, 6.034], [7.785, 10.746, 8.701], [8.423, 4.512, 0.165], [5.839, 1.646, 8.45], [2.637, 3.016, 5.687], [0.728, 4.921, 10.022], [5.99, 9.287, 2.743], [2.9, 11.329, 9.864], [7.677, 1.645, 10.798], [0.777, 2.705, 1.488], [9.368, 5.929, 4.919], [10.896, 3.276, 4.082], [7.499, 7.337, 3.852], [10.021, 10.565, 6.804], [9.309, 10.018, 0.449], [4.276, 5.944, 7.48], [7.229, 8.038, 7.766], [2.056, 5.692, 3.355], [5.953, 4.18, 11.059], [4.776, 1.78, 11.041], [9.77, 7.518, 2.404], [4.289, 7.107, 3.374], [9.157, 9.706, 4.315], [2.724, 5.0, 1.044], [8.121, 3.647, 5.264], [7.754, 0.595, 3.854], [9.503, 8.045, 6.332], [10.048, 0.581, 10.448], [7.439, 3.689, 8.959], [2.239, 6.606, 5.77], [3.309, 3.713, 8.14], [2.004, 2.896, 10.556], [6.124, 5.064, 3.317], [3.869, 0.28, 5.249], [11.163, 5.3, 1.266], [3.4, 10.165, 1.135], [7.015, 11.329, 1.285], [8.525, 4.879, 2.609], [4.887, 8.12, 8.835], [4.066, 4.906, 4.882], [5.35, 2.117, 4.346], [9.427, 5.55, 8.387], [1.73, 1.3, 3.545], [0.361, 8.383, 10.882], [4.867, 10.641, 7.588], [9.777, 1.429, 1.781], [2.688, 9.389, 7.787], [5.352, 8.185, 0.724], [7.363, 6.6, 1.256], [3.591, 3.214, 2.884], [7.684, 1.238, 6.388], [1.161, 4.82, 7.336], [4.785, 0.407, 2.31], [6.686, 6.392, 9.659], [1.562, 11.177, 6.314], [5.059, 5.728, 1.418], [0.315, 10.735, 8.884], [6.801, 2.785, 1.932], [0.7, 2.076, 8.104], [5.319, 10.301, 10.568], [1.774, 8.072, 2.137], [2.577, 9.156, 4.664], [10.212, 1.558, 6.318], [9.563, 6.554, 10.77], [0.071, 7.781, 4.379], [0.799, 10.645, 0.439], [10.484, 0.479, 4.11], [6.587, 6.053, 6.069]], "Ta": [[6.294, 1.331, 2.976], [8.944, 0.13, 5.297], [8.11, 5.233, 9.708], [10.725, 10.104, 10.471], [5.976, 7.422, 2.541], [0.159, 0.377, 7.314], [3.332, 1.945, 4.393], [5.559, 7.343, 7.138], [6.802, 4.637, 1.398], [7.59, 5.314, 4.64], [1.183, 4.242, 0.505], [3.33, 10.048, 6.121], [3.8, 5.115, 2.933], [6.222, 2.491, 10.095], [9.426, 6.068, 1.33], [1.849, 7.476, 4.086], [3.892, 9.871, 9.246], [6.645, 0.185, 7.522], [5.368, 10.204, 1.116], [8.797, 0.5, 0.526], [8.674, 9.17, 7.565], [3.019, 4.979, 6.437], [9.471, 7.903, 4.349], [11.281, 1.813, 3.075], [1.883, 9.077, 0.603], [1.598, 3.575, 8.734]]}}, "structure_relaxed_by_dft": {"cubic_cell_side_angstrom": 11.313, "positions_angstrom": {"Bi": [[2.803, 1.13, 0.384], [10.938, 6.824, 9.095], [10.115, 3.768, 6.004], [4.607, 6.662, 10.525]], "O": [[2.979, 8.44, 10.496], [7.498, 10.186, 6.181], [9.74, 8.884, 9.108], [4.786, 8.433, 6.143], [7.78, 10.784, 8.668], [8.354, 4.54, 0.118], [5.743, 1.659, 8.396], [2.653, 2.936, 5.601], [0.749, 4.941, 9.944], [5.921, 9.256, 2.807], [2.844, 11.257, 9.896], [7.565, 1.605, 10.763], [0.774, 2.74, 1.462], [9.382, 5.896, 4.882], [10.943, 3.277, 4.056], [7.48, 7.315, 3.851], [10.008, 10.526, 6.757], [9.195, 9.983, 0.412], [4.208, 5.876, 7.518], [7.214, 8.08, 7.809], [2.014, 5.592, 3.357], [5.91, 4.218, 10.942], [4.721, 1.791, 11.044], [9.721, 7.538, 2.372], [4.205, 7.064, 3.366], [9.137, 9.689, 4.317], [2.725, 5.078, 1.011], [8.131, 3.612, 5.182], [7.759, 0.657, 3.84], [9.451, 7.998, 6.325], [10.007, 0.623, 10.43], [7.508, 3.561, 8.934], [2.23, 6.53, 5.754], [3.314, 3.604, 8.084], [2.033, 2.917, 10.537], [6.105, 5.105, 3.287], [3.951, 0.216, 5.236], [11.087, 5.339, 1.183], [3.33, 10.147, 1.169], [6.938, 11.294, 1.355], [8.491, 4.905, 2.552], [4.865, 8.106, 8.891], [4.081, 4.87, 4.854], [5.37, 2.13, 4.366], [9.376, 5.482, 8.285], [1.767, 1.229, 3.44], [0.328, 8.337, 10.828], [4.842, 10.596, 7.618], [9.721, 1.454, 1.783], [2.68, 9.312, 7.788], [5.272, 8.156, 0.766], [7.295, 6.633, 1.212], [3.613, 3.166, 2.825], [7.716, 1.289, 6.391], [1.158, 4.729, 7.264], [4.698, 0.444, 2.369], [6.468, 6.187, 9.228], [1.644, 11.126, 6.296], [5.032, 5.709, 1.398], [0.318, 10.687, 8.856], [6.739, 2.809, 1.905], [0.69, 2.033, 8.122], [5.289, 10.283, 10.581], [1.754, 7.984, 2.13], [2.643, 9.067, 4.654], [10.227, 1.565, 6.272], [9.418, 6.574, 10.634], [0.093, 7.776, 4.374], [0.744, 10.602, 0.488], [10.485, 0.473, 4.08], [6.622, 5.986, 6.093]], "Ta": [[6.277, 1.341, 2.957], [8.947, 0.173, 5.263], [8.021, 5.203, 9.568], [10.665, 10.089, 10.44], [5.927, 7.39, 2.563], [0.21, 0.361, 7.268], [3.37, 1.844, 4.328], [5.608, 7.194, 7.253], [6.767, 4.649, 1.359], [7.589, 5.288, 4.606], [1.184, 4.284, 0.479], [3.393, 9.939, 6.131], [3.772, 5.066, 2.914], [6.133, 2.49, 10.041], [9.359, 6.114, 1.26], [1.876, 7.404, 4.077], [3.88, 9.839, 9.237], [6.627, 0.228, 7.471], [5.293, 10.161, 1.172], [8.725, 0.521, 0.532], [8.646, 9.189, 7.525], [3.024, 4.894, 6.404], [9.455, 7.882, 4.333], [11.27, 1.808, 3.034], [1.835, 9.016, 0.62], [1.608, 3.528, 8.715]]}}, "run_times": ["melt and quench on the learned potential PET-MAD-S 1.6 (with VASP's single points, to correct its pressure), 6 runs (100 to 101 atoms): 5,908 to 10,156 s each on 4 vCPUs (AMD EPYC).", "r²SCAN+rVV10 relaxation in VASP, 6 runs (100 to 101 atoms): 653 to 2,848 s each on 16 vCPUs (AMD EPYC, Intel Xeon).", "r²SCAN response to a field in VASP, 4 runs (100 to 101 atoms): 1,616 to 7,521 s each on 16 vCPUs (AMD EPYC, Intel Xeon).", "r²SCAN response to a field in VASP (again, by damped steps, as the Born charges had missed their sum rule), 4 runs (100 to 101 atoms): 2,010 to 4,722 s each on 16 vCPUs (AMD EPYC, Intel Xeon).", "r²SCAN+rVV10 force constants in VASP, 4 runs (100 to 101 atoms): 665 to 822 s each on 16 vCPUs (AMD EPYC).", "r²SCAN+rVV10 elastic constants in VASP, 6 runs (100 to 101 atoms): 840 to 1,955 s each on 16 vCPUs (AMD EPYC, Intel Xeon).", "HSE06 levels in VASP, 4 runs (100 to 101 atoms): 329 to 387 s each on 16 vCPUs (AMD EPYC).", "r²SCAN optical spectrum in VASP, 4 runs (100 to 101 atoms): 619 to 2,198 s each on 16 vCPUs (AMD EPYC, Intel Xeon)."]}